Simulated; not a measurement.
{"formula": "CoB", "space_group": "Pnma", "property": "relaxed structure and ground state", "method": {"name": "vdW-DF3-opt2", "program": "VASP 6.6.1", "in_general": "The crystal is relaxed with density functional theory in VASP, a plane-wave PAW code, using vdW-DF3-opt2, a nonlocal van der Waals functional, with spin. DFT starts from a learned potential's guess (PET-MAD or PET-OMat) where that lies near the starting structure, and from the starting structure too where the guess goes far. A few collinear magnetic orders are tried wherever a moment survives, and the relaxation keeps the starting symmetry unless such an order lowers it. All this is at 0 K, for perfectly ordered crystals, without zero-point energy, spin–orbit coupling or a Hubbard U. VASP gives the energies, forces and stresses, and our own optimiser moves the atoms and the cell, with the stress corrected for the finite cutoff."}, "values": {"volume_Å3_per_atom": 7.65, "density_g_per_cm3": 7.57, "formation_energy_eV_per_atom": -0.405, "band_gap_eV": 0.0, "magnetic_order": "none"}, "structure": {"cell": {"a": 5.137, "b": 3.057, "c": 3.898}, "sites": [["Co", "4c", 0.1766, 0.25, 0.127], ["B", "4c", 0.0322, 0.25, 0.6251]], "relaxed_in": "vdW-DF3-opt2", "starting_structure": "a measured one from the Crystallography Open Database", "before_relaxation": {"space_group": "Pnma", "cell": {"a": 5.243, "b": 3.037, "c": 3.948}, "sites": [["Co", "4c", 0.18, 0.25, 0.125], ["B", "4c", 0.037, 0.25, 0.64]]}}, "measured": ["Measured at an unlisted temperature: a = 5.243 Å, b = 3.037 Å and c = 3.948 Å (Wyckoff, Crystal Structures, volume 1, 1963; COD 9008945). The relaxed volume is 2.6% smaller. In the measured cell, the relaxed fractional coordinates put every atom within 0.07 Å of its measured place. One B atom's 2 nearest B in the measured crystal lie at a mean of 1.92 Å, and in the relaxed one the same atoms lie at a mean of 1.84 Å. Either the calculation or the measurement may be at fault, since published coordinates are often much less sure than the cell."], "notes_on_the_results": {"notes": ["Relaxed CoB: space group Pnma, 8 atoms in the primitive cell, 7.65 Å³ per atom, 7.57 g/cm³", "Neighbours: Co has 7 B at 2.07 to 2.14 Å and 8 Co (2 at 2.57, 4 at 2.59 and 2 at 2.74 Å). B has 2 B at 1.84 Å (112° apart) and 7 Co at 2.07 to 2.14 Å.", "Formation energy: −0.405 eV per atom, from ferromagnetic hcp Co (space group P6_3/mmc) and α-rhombohedral B (space group R-3m).", "Magnetism: no moments. No lower state came from starting with parallel or opposed spins.", "Band gap (vdW-DF3-opt2): none, as the valence and conduction bands overlap, by at least 0.16 eV. The density of states at the Fermi level, averaged over about 0.1 eV, is 0.13 per eV per atom."]}, "run_times": {"this_calculation": ["VASP, vdW-DF3-opt2 single point, 9 runs (8 atoms): from 33 s (72 k-points, spin-polarised, light settings) to 85 s (336 k-points, spin-polarised, light settings) on 16 vCPUs, summing to 8.0 min.", "VASP, vdW-DF3-opt2 single point, 2 runs (16 atoms, 192 k-points, spin-polarised, light settings): 1.9 to 2.2 min each on 32 vCPUs (AMD EPYC).", "The learned potential PET-OMat, finite-difference Hessian to precondition DFT's relaxation (8 atoms): 10 s on 4 vCPUs (Intel Xeon).", "VASP, vdW-DF3-opt2 relaxation (8 atoms, 320 k-points, 4 steps): 1.9 min on 16 vCPUs (AMD EPYC).", "VASP, vdW-DF3-opt2 single point with band energies (8 atoms, 756 k-points, bands at 1,308 k-points): 8.5 min on 16 vCPUs (AMD EPYC).", "Together these used 7.1 vCPU-hours."]}}